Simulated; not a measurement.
{"series": "AlH(CH3)2* → Al(CH3)2* + H* on Al₃Sc(111)", "what_changes": "the layer that covers the face", "about": "These values are gathered from the members' own records, and the series may have further members that aren't given here. A pair of members is compared in the methods that have both. The methods disagree on it if two put it in opposite orders, each by more than any stated margin, and it's otherwise too close to tell if one is within that margin. Signs are counted likewise. A percentage is null where the mean size is within the margin. Agreement between methods doesn't show that they're right.", "quantities": [{"quantity": "the top above the free molecule, in eV", "methods_and_checks": ["Plane-wave PAW DFT. rev-vdW-DF2 made the structures and vibrations, from starts that learned potentials proposed, and r²SCAN+rVV10, optB88-vdW and RPBE are single points on those structures. optB88-vdW is close kin to rev-vdW-DF2, so their agreement shows little. RPBE has no dispersion, so it binds large fragments too weakly, to the slab and to each other. A star marks what is adsorbed. Energies are electronic, with no zero-point energy unless they say so. PET-MAD ran with D3 dispersion. A covered cell keeps its whole layer, and no barrier to getting through that is counted. Against 15 barriers of small molecules on Ru, Rh, Ir and NiAl, derived from measurements (three are those of functionals that match molecular beams, one of them RPBE), the mean absolute error was 0.41 eV (46% of the mean size) in rev-vdW-DF2, 0.50 (55%) in r²SCAN+rVV10, 0.35 (39%) in optB88-vdW and 0.16 (18%) in RPBE. On average rev-vdW-DF2 put the 7 from the gas 0.56 eV (77%) too low, the 5 splittings on the surface 0.29 eV (31%) too low and the 3 recombinations 0.28 eV (22%) too high. In rev-vdW-DF2, 29 differences between them of over 0.2 eV (0.87 on average) were 58% off, and 86% had the right sign. So rev-vdW-DF2 missed our pass mark (0.2 eV and 25%, with differences under 50% off and 85% right in sign). RPBE met it. Trends between faces are barely tested. No measured case had a halogen, a precursor or a large ligand, or was on Mo or a silicide. That check is of clean faces. Among spectators only two values were checked, water's binding among O on Ru and CO's barrier to burning among O on Rh (with 0.44 of a layer, against the measured 0.5), and the mean absolute error was 0.18 eV (20% of the mean size) in rev-vdW-DF2, 0.33 (37%) in r²SCAN+rVV10, 0.18 (21%) in optB88-vdW and 0.27 (30%) in RPBE. These are too few for a pass."], "members": [{"member": "none", "rev-vdW-DF2": -1.62, "r²SCAN+rVV10": -1.81, "optB88-vdW": -1.59, "RPBE": -0.89}, {"member": "(MeCp)*, 5 in the cell, or 2.5 a nm² (MeCp is methylcyclopentadienyl, C6H7)", "note": "Its own record lists doubts. ", "rev-vdW-DF2": -0.95, "r²SCAN+rVV10": -1.12, "optB88-vdW": -1.01, "RPBE": 0.17}, {"member": "Me-amd*, 5 in the cell, or 2.5 a nm² (Me-amd is N,N'-dimethylacetamidinate, C4H9N2)", "note": "Its own record lists doubts.", "rev-vdW-DF2": -1.57, "r²SCAN+rVV10": -1.87, "optB88-vdW": -1.61, "RPBE": 0.57}, {"member": "acac*, 5 in the cell, or 2.5 a nm² (acac is acetylacetonate, C5H7O2)", "note": "Its own record lists doubts. ", "rev-vdW-DF2": -1.11, "r²SCAN+rVV10": -1.04, "optB88-vdW": -1.1, "RPBE": -1.03}, {"member": "(Cp)*, 6 in the cell, or 3.0 a nm² (Cp is cyclopentadienyl, C5H5)", "note": "Its own record lists doubts.", "rev-vdW-DF2": -1.2, "r²SCAN+rVV10": -1.35, "optB88-vdW": -1.24, "RPBE": -0.12}, {"member": "N(CH3)2*, 5 in the cell, or 4.3 a nm²", "note": "Its own record lists doubts.", "rev-vdW-DF2": -1.35, "r²SCAN+rVV10": -1.53, "optB88-vdW": -1.39, "RPBE": 0.0}, {"member": "I*, 6 in the cell, or 5.2 a nm²", "note": "Its own record lists doubts.", "rev-vdW-DF2": -1.08, "r²SCAN+rVV10": -1.22, "optB88-vdW": -1.14, "RPBE": -0.07}, {"member": "Br*, 10 in the cell, or 8.6 a nm²", "note": "Its own record lists doubts.", "rev-vdW-DF2": -0.81, "r²SCAN+rVV10": -0.93, "optB88-vdW": -0.88, "RPBE": 0.27}, {"member": "CH3*, 10 in the cell, or 8.6 a nm²", "note": "Its own record lists doubts.", "rev-vdW-DF2": 0.38, "r²SCAN+rVV10": 0.29, "optB88-vdW": 0.37, "RPBE": 1.49}, {"member": "Cl*, 10 in the cell, or 8.6 a nm²", "note": "Its own record lists doubts. ", "rev-vdW-DF2": -1.24, "r²SCAN+rVV10": -1.37, "optB88-vdW": -1.31, "RPBE": -0.23}, {"member": "Sc*, 12 in the cell, or 10.3 a nm²", "note": "Its own record lists doubts.", "rev-vdW-DF2": -2.53, "r²SCAN+rVV10": -2.7, "optB88-vdW": -2.53, "RPBE": -1.63}, {"member": "Al*, 19 in the cell, or 16.4 a nm²", "note": "Its own record lists doubts.", "rev-vdW-DF2": -1.08, "r²SCAN+rVV10": -1.09, "optB88-vdW": -1.14, "RPBE": -0.53}], "agreement": {"margin": 0.05, "all methods but RPBE": {"on_each_member's_sign": {"agree": 12, "disagree": 0}, "on_each_pair's_order": {"agree": 59, "disagree": 1, "too_close_to_tell": 6}}, "all methods": {"on_each_member's_sign": {"agree": 8, "disagree": 3, "too_close_to_tell": 1}, "on_each_pair's_order": {"agree": 40, "disagree": 22, "too_close_to_tell": 4}}, "r²SCAN+rVV10 against rev-vdW-DF2": {"on_each_member's_sign": {"agree": 12, "disagree": 0}, "on_each_pair's_order": {"agree": 59, "disagree": 1, "too_close_to_tell": 6}, "mean_difference": -0.132, "mean_absolute_difference_as_percent_of_the_mean_size": 11.5, "mean_absolute_difference_in_changes_between_members_as_percent_of_their_mean_size": 14.7}, "optB88-vdW against rev-vdW-DF2": {"on_each_member's_sign": {"agree": 12, "disagree": 0}, "on_each_pair's_order": {"agree": 61, "disagree": 0, "too_close_to_tell": 5}, "mean_difference": -0.0342, "mean_absolute_difference_as_percent_of_the_mean_size": 3.3, "mean_absolute_difference_in_changes_between_members_as_percent_of_their_mean_size": 5.6}, "RPBE against rev-vdW-DF2": {"on_each_member's_sign": {"agree": 8, "disagree": 3, "too_close_to_tell": 1}, "on_each_pair's_order": {"agree": 42, "disagree": 18, "too_close_to_tell": 6}, "mean_difference": 1.01, "mean_absolute_difference_as_percent_of_the_mean_size": 81.5, "mean_absolute_difference_in_changes_between_members_as_percent_of_their_mean_size": 74.5}}}]}